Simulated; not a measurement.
{"formula": "NaClO3", "space_group": "P2_13", "property": "relaxed structure and ground state", "method": {"name": "revPBE", "program": "dft", "in_general": "The crystal is relaxed with density functional theory in a plane-wave PAW code, using revPBE, a GGA functional, with spin. DFT starts from a learned potential's guess (PET-MAD or PET-OMat) where that lies near the starting structure, and from the starting structure too where the guess goes far. A few collinear magnetic orders are tried wherever a moment survives, and the relaxation keeps the starting symmetry unless such an order lowers it. All this is at 0 K, for perfectly ordered crystals, without zero-point energy, spin–orbit coupling, a Hubbard U or long-range dispersion forces."}, "values": {"volume_Å3_per_atom": 16.46, "density_g_per_cm3": 2.15, "formation_energy_eV_per_atom": -0.532, "band_gap_eV": 5.65, "least_direct_gap_eV": 5.65, "magnetic_order": "none"}, "structure": {"cell": {"a": 6.906}, "sites": [["Na", "4a", 0.0649, 0.0649, 0.0649], ["Cl", "4a", 0.4232, 0.4232, 0.4232], ["O", "12b", 0.0018, 0.188, 0.4041]], "relaxed_in": "revPBE", "starting_structure": "a measured one from the Crystallography Open Database", "before_relaxation": {"space_group": "P2_13", "cell": {"a": 6.57}, "sites": [["Na", "4a", 0.064, 0.064, 0.064], ["Cl", "4a", 0.417, 0.417, 0.417], ["O", "12b", 0, 0.197, 0.408]]}}, "measured": ["Measured at an unlisted temperature: a = 6.570 Å (Zeitschrift für Kristallographie 71, 517, 1929; COD 1010216). Cells that old were often given in kX units, and so may be 0.2% too short. The relaxed volume is 16.1% larger. In the measured cell, the relaxed fractional coordinates put every atom within 0.08 Å of its measured place."], "notes_on_the_results": {"notes": ["Relaxed NaClO₃: space group P2_13, 20 atoms in the primitive cell, 16.46 Å³ per atom, 2.15 g/cm³", "Neighbours: Na has 6 O (3 at 2.53 and 3 at 2.65 Å) [NaO₆ octahedron, angles 85 to 103°]. Cl has 3 O at 1.52 Å. O has 1 Cl at 1.52 Å and 2 Na at 2.53 and 2.65 Å.", "Formation energy: −0.532 eV per atom, from bcc Na (space group Im-3m), Cl₂ molecules and O₂ molecules.", "Magnetism: no moments survive from a start with parallel spins.", "Band gap (revPBE): 5.65 eV, direct, at a point near k = (0.33, 0, 0). The valence bands are as high at X, to within 0.01 eV. Here k is in the reciprocal axes of the conventional cell."]}, "run_times": {"this_calculation": ["revPBE single point, 2 runs (20 atoms): 7 s (128 k-points) and 8 s (32 k-points, spin-polarised) on 4 vCPUs (AMD EPYC).", "revPBE relaxation (20 atoms, 32 k-points, 8 steps): 30 s on 4 vCPUs (AMD EPYC).", "revPBE single point with band energies, 2 runs (20 atoms, 32 k-points): 14 s (bands at 27 k-points) and 20 s (bands at 33 k-points) on 4 vCPUs (AMD EPYC).", "Together these used 5.3 vCPU-minutes."]}}